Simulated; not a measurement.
{"formula": "Rb3BiCd2O6", "space_group": "C2/m", "property": "effective masses", "method": {"name": "r²SCAN without spin–orbit coupling or phonons, as the bare bands' conductivity masses, averaged over each edge's carriers at 300 K", "program": "The DFT code and BoltzTraP2 26.3.1", "known_error": "We have no test on bands as narrow as its holes', whose masses depend strongly on the functional, and whose real carriers often hop as small polarons, while in our tests the electrons' masses of 12 semiconductors were 8% off HSE06's."}, "notes": ["A carrier's mass is the harmonic mean over directions.", "The distance to the next band is the least at one k-point, among the states within 0.1 eV of the edge.", "Coordinates of k are in the reciprocal axes of the conventional cell.", "The remaining notes are on the crystal's structure and ground state.", "The gap of an oxide of Zn, Cd, In or tetravalent Sn in r²SCAN is often half the real one."], "structure": {"cell": {"a": 5.947, "b": 10.321, "c": 6.687, "beta": 107.04}, "sites": [["Rb", "2a", 0, 0, 0], ["Rb", "4g", 0, 0.3252, 0], ["Bi", "2d", 0, 0.5, 0.5], ["Cd", "4h", 0, 0.1661, 0.5], ["O", "4i", 0.2581, 0, 0.6851], ["O", "8j", 0.2135, 0.3478, 0.6797]], "relaxed_in": "r²SCAN", "starting_structure": "a calculated one from the Alexandria database"}, "values": {"electron_mass_mₑ": 0.4, "electron_masses_by_direction_mₑ": {"at 7° from a": 0.36, "along b": 0.38, "at 7° from the normal to the ab plane": 0.46}, "electron_density_of_states_mass_mₑ": 0.38, "effective_density_of_conduction_states_at_300_K_per_cm3": 6e+18, "conduction_bottom_at": "Γ", "distance_to_the_next_conduction_band_eV": 3.08, "hole_mass_mₑ": 3.6, "hole_masses_by_direction_mₑ": {"at 13° from a": 2.0, "along b": 5.4, "at 13° from the normal to the ab plane": 6.5}, "hole_density_of_states_mass_mₑ": 7.0, "effective_density_of_valence_states_at_300_K_per_cm3": 4.7e+20, "valence_top_at": "near k = (0.63, 0, 0.03)", "distance_to_the_next_valence_band_eV": 0.0}, "ground_state": {"method": "r²SCAN", "program": "dft", "energy_above_hull_meV_per_atom": 0, "magnetic_order": "none"}, "run_times": {"this_property": ["r²SCAN single point with band energies, 5 runs (12 atoms, 48 k-points): from 6 s (bands at 267 k-points) to 9 s (bands at 294 k-points) on 16 vCPUs (AMD EPYC), summing to 37 s.", "r²SCAN single point with band energies (12 atoms, 48 k-points, bands at 1 k-point): 12 s on 4 vCPUs (Intel Xeon).", "BoltzTraP2, band interpolation and Boltzmann transport (12 atoms, 5 bands, 609 irreducible k-points): 9 s on 4 vCPUs (AMD EPYC).", "Together these used 11 vCPU-minutes."]}}